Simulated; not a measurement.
{"step": "Al(C2H5)3* → Al(C2H5)2* + C2H5*", "covered_by": "C2H5*, 6 in the cell, or 5.2 a nm²", "face": "Al₃Sc(111)", "about": "Part of a network of reactions for the thermal atomic layer deposition of Al3Sc on itself. The slab was cut from the crystal at rev-vdW-DF2's lattice (a = 4.094 Å), and is 7.3 Å thick, with its lowest 50% of atoms held and Al and Sc outermost. In rev-vdW-DF2 it had the lowest surface energy of 9 endings of 5 low-index faces that aren't polar, each in its smallest cell, at chemical potentials midway between those of the film's equilibria with its two neighbouring solids. In rev-vdW-DF2's tests of this slab with Cl, CO and an adatom, a finer k-mesh than the energies' moved an energy of adsorption by up to 0.03 eV (2.3%), a wider cell (where the site was the same) by 0.04 eV (2.8%), and more held layers by 0.11 eV (7.6%), where the percentages are of those energies' mean size.", "method": "Plane-wave PAW DFT in our DFT code. rev-vdW-DF2 made the structures and vibrations, from starts that learned potentials proposed, and r²SCAN+rVV10, optB88-vdW and RPBE are single points on those structures. optB88-vdW is close kin to rev-vdW-DF2, so their agreement shows little. RPBE has no dispersion, so it binds large fragments too weakly, to the slab and to each other. A star marks what is adsorbed. Energies are electronic, with no zero-point energy unless they say so. PET-MAD ran with D3 dispersion. The slab is Al48Sc16, with its lowest 32 atoms held, in a cell of 1.16 nm² by 27.5 Å, with a dipole correction. Its k-mesh is 2×2 shifted for structures and 3×3 shifted for energies, which are extrapolated from a Gaussian smearing of 0.2 eV. Each energy had a search for lower electronic states. rev-vdW-DF2's also tested for a magnet, and the other methods have spin only where it found one. In a bond or a structure the slab's atoms are marked (s) and the layer's (l), and z is from the slab's highest atom under the layer alone. Atoms count as bonded within 1.22 times the sum of their covalent radii plus 0.1 Å, and hollows of different stacking aren't told apart. Wavenumbers are with the slab held still, so by the reduced mass the stretch of a bond to one of its atoms is too low, by up to about half where that atom is much the lighter. The layer is held still too, so the stretch of a heavy atom's bond to one of its light atoms can be several times too low. The layer's copies are spectators, and whatever the equation names is added to them. Every structure has that same count, which stay whole on the slab but are arranged anew, and its energy is taken against the layer alone, as its own search arranged it, which needn't be the lowest way. What is added can squeeze the spectators into the rest of a small cell, which can cost more than on a wide face at this coverage. Only a metal atom that is added, bare or in a complex, may bond to spectators, and not if one of its ligands is their like. Any other bond to one counts as another species, and so as another step. Whether such a layer would form, or last at a process's temperature, isn't tested here. Each reactant and product is at its lowest found, in a cell of its own with the whole layer. But Al(C2H5)3* was sought by landing the free molecule, so a lower form may lie behind a barrier. A path may pass through such a form, and the values still count from the given one.", "the_layer_alone_in_rev-vdW-DF2": {"copies_by_their_bonds": {"C to 1 Al and 1 Sc; H to 1 Sc": 3, "C to 1 Al and 1 Sc; C to 1 Sc; H to 1 Sc": 2, "C to 1 Al and 1 Sc": 1}}, "search": "The learned potential PET-MAD began 18 scans and 40 guesses with the bonds half made, tried tops in 96 further arrangements of the spectators, and refined the lowest. DFT tried 3 of its lowest paths, and a lower one may exist. Moves between sites, of the spectators too, are taken to be faster than the step.", "known_errors": ["Against 15 barriers of small molecules on Ru, Rh, Ir and NiAl, derived from measurements (three are those of functionals that match molecular beams, one of them RPBE), the mean absolute error was 0.41 eV (46% of the mean size) in rev-vdW-DF2, 0.50 (55%) in r²SCAN+rVV10, 0.35 (39%) in optB88-vdW and 0.16 (18%) in RPBE. On average rev-vdW-DF2 put the 7 from the gas 0.56 eV (77%) too low, the 5 splittings on the surface 0.29 eV (31%) too low and the 3 recombinations 0.28 eV (22%) too high. In rev-vdW-DF2, 29 differences between them of over 0.2 eV (0.87 on average) were 58% off, and 86% had the right sign. So rev-vdW-DF2 missed our pass mark (0.2 eV and 25%, with differences under 50% off and 85% right in sign). RPBE met it. Trends between faces are barely tested. No measured case had a halogen, a precursor or a large ligand, or was on Mo or a silicide.", "In all 26 whole reactions that were checked against tabulated enthalpies (of metal halides, carbonyls and RuO₄), all four methods put the way from the gaseous precursor to the film too far uphill, by a mean 1.6 to 1.9 eV a molecule (47% to 57% of the mean size). Their spread doesn't show this error, and how it's shared among the steps is unknown.", "That check is of clean faces. Among spectators only two values were checked, water's binding among O on Ru and CO's barrier to burning among O on Rh (with 0.44 of a layer, against the measured 0.5), and the mean absolute error was 0.18 eV (20% of the mean size) in rev-vdW-DF2, 0.33 (37%) in r²SCAN+rVV10, 0.18 (21%) in optB88-vdW and 0.27 (30%) in RPBE. These are too few for a pass.", "A lower arrangement may exist. A fragment that is no step's reactant has seldom had such a start.", "Of 161 random states and tops on covered faces, a search twice as long from another seed found one lower by over 0.1 eV for 29 (18%), by 1.12 eV at most, and only a higher one for 25. It found one for 1 of the 2 that had none.", "In 14 random cases with no spin in the narrower cells, VASP's r²SCAN+rVV10 gave the saddles' heights over their two ends within 0.008 eV of this program's on average (1.0% of their mean size), and 0.04 eV at worst."], "outcome": "The top is a saddle that was converged on DFT's forces, with a negative curvature along its mode. DFT relaxations from its two sides gave the structures before and after it. Those could stop at 0.05 eV/Å, so either may be a shelf and no true minimum.", "top_above_the_reactants_eV": {"covered": {"rev-vdW-DF2": 2.02, "r²SCAN+rVV10": 1.95, "optB88-vdW": 2.06, "RPBE": 3.58, "range": "1.63 eV, 68% of their mean size (0.11 eV without RPBE)"}, "clean": {"rev-vdW-DF2": 0.18, "r²SCAN+rVV10": 0.13, "optB88-vdW": 0.21, "RPBE": 0.24}}, "top_above_the_free_molecule_eV": {"covered": {"rev-vdW-DF2": 1.34, "r²SCAN+rVV10": 1.27, "optB88-vdW": 1.16, "RPBE": 3.93, "range": "2.77 eV, 144% of their mean size (0.18 eV without RPBE)", "signs": "agree"}, "clean": {"rev-vdW-DF2": -1.25, "r²SCAN+rVV10": -1.34, "optB88-vdW": -1.27, "RPBE": 0.19}}, "rise_of_the_top_from_the_clean_face_eV": {"rev-vdW-DF2": 2.59, "r²SCAN+rVV10": 2.61, "optB88-vdW": 2.43, "RPBE": 3.74, "range": "1.31 eV, 46% of their mean size (0.18 eV without RPBE)", "signs": "agree"}, "rates": {"about": "By transition-state theory, at kT/h over the highest in free energy of the top and the two sides, with no tunnelling, diffusion or count of equivalent paths. Where two fragments meet, a constant is per site, and is to be multiplied by both coverages. The adsorbate's atoms vibrate harmonically on a rigid slab, with imaginary modes and those under 50 cm⁻¹ raised to that, which understates the entropy of what is loosely bound. They leave out the layer's own vibrations and the entropy of its arrangements. The products apart have no energy here, so no rise to them is counted.", "°C": [200, 300, 400], "forward": {"rev-vdW-DF2_zero_point_change_to_the_top_eV": 0.05, "rev-vdW-DF2_prefactor_over_the_top_at_300_°C_per_s": "7.9e+09", "log10_rate_constant_per_s": {"rev-vdW-DF2": [-12.0, -8.2, -5.6], "r²SCAN+rVV10": [-11.3, -7.7, -5.1], "optB88-vdW": [-12.5, -8.6, -5.9], "RPBE": [-28.6, -21.9, -17.3], "range": [17.3, 14.2, 12.2], "range_without_RPBE": [1.2, 0.9, 0.8]}}, "from_the_gas": {"about": "Of an ideal gas that is trapped at every collision, and then either leaves or takes this step, on 15 sites a nm². It assumes a free way to where the path begins, which may be a ready hole in the layer, so the real chance may be orders of magnitude lower.", "collisions_per_site_and_s_at_10_Pa": [7600.0, 6900.0, 6300.0], "log10_chance_per_collision_if_the_way_in_is_free": {"rev-vdW-DF2": [-23.3, -20.6, -18.7], "r²SCAN+rVV10": [-22.5, -19.9, -18.1], "optB88-vdW": [-21.3, -19.0, -17.3], "RPBE": [-50.8, -43.3, -38.0], "range": [29.5, 24.3, 20.7], "range_without_RPBE": [2.0, 1.6, 1.4]}}}, "in_rev-vdW-DF2": {"apart": {"Al(C2H5)3*": "it lies clear of the slab"}, "along_the_path": {"before": {"eV_against_the_top_on_the_structures_mesh": -0.22, "parting_Al1–C9_Å": 2.12, "bonded": "Al to 2 Al; C to 1 Al; C to 1 Sc"}, "top": {"eV_against_the_top_on_the_structures_mesh": 0.0, "parting_Al1–C9_Å": 2.87, "bonded": "Al to 2 Al; C to 1 Al; C to 1 Sc; H to 1 Sc"}, "after": {"eV_against_the_top_on_the_structures_mesh": -0.4, "parting_Al1–C9_Å": 3.92, "bonded": "Al to 2 Al and 1 Sc; C to 1 Al and 1 Sc; C to 1 Sc; H to 1 Sc"}}, "at_the_top": {"bonds_to_the_slab_Å": {"Al1–Al(s)": [2.72, 3.0], "C9–Al(s)": [2.12], "C12–Sc(s)": [2.58], "H15–Sc(s)": [2.25]}, "own_bonds_Å": {"Al1–C2": 2.01, "C2–C5": 1.53, "C9–C12": 1.51, "Al1–C16": 2.01, "C16–C19": 1.53}, "bader_charge_e": -0.74, "bader_charges_e": {"Al1": 1.47, "C2": -0.63, "C5": 0.04, "C9": -0.62, "C12": -0.07, "C16": -0.61, "C19": 0.04}, "work_function_eV": {"the_layer_alone": 3.27, "with_it": 3.57}, "wavenumbers_cm-1": "90i 56 75 94 113 129 132 149 177 188 233 246 257 268 286 309 311 358 391 517 530 585 601 636 863 889 913 929 936 952 984 1000 1020 1130 1154 1164 1170 1216 1225 1321 1354 1357 1385 1390 1411 1441 1444 1446 1453 1455 1472 2764 2857 2861 2879 2907 2915 2918 2955 2965 2970 2981 2990 2994 3028 3079", "to_the_nearest_spectators_Å": ["H17–H(l) 1.90", "H21–H(l) 2.04", "H15–H(l) 2.18"], "structure_Å": "Al1 0.00 0.00 2.33; C2 1.28 0.62 3.74; H3 2.32 0.46 3.44; H4 1.09 -0.16 4.50; C5 1.16 1.99 4.42; H6 0.14 2.18 4.79; H7 1.41 2.81 3.73; H8 1.83 2.08 5.29; C9 -1.98 2.02 1.83; H10 -1.32 1.76 2.69; H11 -1.91 3.11 1.79; C12 -3.39 1.60 2.18; H13 -3.61 0.58 1.82; H14 -3.61 1.58 3.26; H15 -4.14 2.31 1.76; C16 -1.47 -0.74 3.48; H17 -2.37 -1.04 2.91; H18 -1.78 0.14 4.07; C19 -1.09 -1.85 4.46; H20 -1.94 -2.16 5.09; H21 -0.72 -2.76 3.95; H22 -0.28 -1.54 5.14; Al(s) -1.08 1.52 -0.02; Al(s) 0.30 -1.02 -0.17; Sc(s) -3.99 1.47 -0.32; H(l) -4.25 -1.13 2.67; H(l) -2.18 -4.15 3.59; H(l) -4.25 4.21 2.84"}}, "notes": ["Al(C2H5)3* is bound differently on the clean face (Al to 2 Al and 1 Sc; C to 1 Sc; H to 1 Sc), so the two faces' values are of unlike states.", "In RPBE the reactant lies above the free molecule at this structure, so barriers and rates from that state mean little there."], "run_times": ["a search for a fragment's layers with the learned potential PET-MAD (162 atoms): 6,647 s on 16 vCPUs (AMD EPYC).", "anneals by molecular dynamics, and relaxations with a learned potential, and not DFT (106 atoms): 61 s on one shared H100.", "relaxations with a learned potential, and not DFT (106 atoms): 2 s on one shared H100.", "rev-vdW-DF2 relaxation of a slab in our DFT code, 5 runs (106 atoms): 109 to 344 s each on 16 vCPUs (AMD EPYC, Intel Xeon).", "rev-vdW-DF2 single point on a slab in our DFT code, with a search for lower electronic states, 4 runs (106 to 128 atoms): 74 to 421 s each on 16 vCPUs (AMD EPYC, Intel Xeon).", "a search for a fragment's poses with the learned potential PET-MAD (86 atoms): 1,544 s on 16 vCPUs (AMD EPYC).", "a search for a step's saddles with the learned potential PET-MAD, 2 runs (86 to 128 atoms): 1,834 to 3,488 s each on 16 vCPUs (AMD EPYC, Intel Xeon).", "a search for a fragment's poses among spectators with the learned potential PET-MAD (128 atoms): 1,713 s on 16 vCPUs (AMD EPYC).", "rev-vdW-DF2 search for a saddle and its ends in our DFT code, with the learned potential PET-MAD choosing the steps (128 atoms): 1,910 s on 16 vCPUs (Intel Xeon).", "r²SCAN+rVV10 single point on a slab in our DFT code, with a search for lower electronic states, 2 runs (106 to 128 atoms): 113 to 346 s each on 16 vCPUs (AMD EPYC, Intel Xeon).", "optB88-vdW single point on a slab in our DFT code, with a search for lower electronic states, 2 runs (106 to 128 atoms): 75 to 178 s each on 16 vCPUs (AMD EPYC, Intel Xeon).", "RPBE single point on a slab in our DFT code, with a search for lower electronic states, 2 runs (106 to 128 atoms): 41 to 64 s each on 16 vCPUs (Intel Xeon).", "rev-vdW-DF2 force constants of an adsorbate by finite differences in our DFT code, 4 runs (128 atoms): 361 to 1,107 s each on 16 vCPUs (AMD EPYC, Intel Xeon)."]}